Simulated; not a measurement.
{"formula": "TiFeC", "space_group": "P-62m", "property": "Bader charges", "method": {"name": "r²SCAN, with Bader's analysis of the density", "program": "our DFT code", "known_error": "In our tests on over 100 crystals, our DFT code's and VASP's mean charges of an element differed by 0.01 e in the median, and by about 0.3 e at most, in perchlorates, where our DFT code's match a calculation with all the electrons."}, "notes": ["Sites are numbered by element in the order of the structure's list, and are given only where an element's atoms differ by 0.05 e or more.", "A Bader charge is not an oxidation state: in a salt it's usually smaller, and in an alloy it also counts how the atoms share the space.", "Our own script averages the atoms' charges, and gives any maximum of the density on a bond between two like atoms of a non-metal or metalloid to those atoms.", "Electrons between the atoms, as in an electride, count as an atom's unless the density has a maximum there.", "The remaining notes are on the crystal's structure and ground state.", "r²SCAN puts the magnetic metals Cr, Fe and Co too low in energy beside many of their compounds, so one that has been made can seem unstable, most of all where that element is among its competing phases.", "A non-collinear magnetic order, of which none was calculated, may be lower.", "r²SCAN can give a metal moments that are too large, or that the real one lacks, and can choose the wrong order."], "values": {"mean_charges_e": {"Ti": 1.53, "Fe": 0.08, "C": -1.61}, "charges_of_unlike_sites_e": {"C1": -1.38, "C2": -1.73}, "mean_basin_volumes_Å3": {"Ti": 8.2, "Fe": 10.1, "C": 10.4}}, "structure": {"cell": {"a": 5.729, "c": 3.033}, "sites": [["Ti", "3f", 0.4109, 0, 0], ["Fe", "3g", 0.7554, 0, 0.5], ["C", "1a", 0, 0, 0], ["C", "2d", "1/3", "2/3", 0.5]], "relaxed_in": "r²SCAN", "starting_structure": "a calculated one from the Open Quantum Materials Database"}, "ground_state": {"method": "r²SCAN", "program": "our DFT code", "energy_above_hull_meV_per_atom": 260, "magnetic_order": "antiferromagnetic"}, "run_times": {"this_property": ["Our DFT code, r²SCAN single point with Bader charges (18 atoms, 800 k-points, spin-polarised): 1.9 min on 16 vCPUs (AMD EPYC)."]}}